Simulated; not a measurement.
{"fragment": "Mo(N(CH3)2)3", "formula": "MoC6H18N3", "covered_by": "N(CH3)2*, 2 in the cell, or 1.2 a nm²", "face": "tetragonal MoSi₂(112)", "about": "Part of a network of reactions for the thermal atomic layer deposition of MoSi2 on itself. The slab was cut from the crystal at rev-vdW-DF2's lattice (a = 3.215, c = 7.867 Å), and is 8.3 Å thick, with its lowest 57% of atoms held and Si outermost. In rev-vdW-DF2 it had the lowest surface energy of 19 endings of 9 low-index faces that aren't polar, each in its smallest cell, at chemical potentials midway between those of the film's equilibria with its two neighbouring solids. In rev-vdW-DF2's tests of this slab with Cl, CO and an adatom, a finer k-mesh than the energies' moved an energy of adsorption by up to 0.02 eV (1.8%), a wider cell (where the site was the same) by 0.03 eV (2.3%), and more held layers by 0.09 eV (7.4%), where the percentages are of those energies' mean size. Its outer atoms shift off their symmetric places, in patterns that lie within 0.02 eV a cell of one another. The film is taken to be this form of the crystal, though it may grow in another, or be amorphous.", "method": "Plane-wave PAW DFT in our DFT code. rev-vdW-DF2 made the structures and vibrations, from starts that learned potentials proposed, and r²SCAN+rVV10, optB88-vdW and RPBE are single points on those structures. optB88-vdW is close kin to rev-vdW-DF2, so their agreement shows little. RPBE has no dispersion, so it binds large fragments too weakly, to the slab and to each other. A star marks what is adsorbed. Energies are electronic, with no zero-point energy unless they say so. PET-MAD ran with D3 dispersion. The slab is Mo32Si80, with its lowest 64 atoms held, in a cell of 1.65 nm² by 25 Å, with a dipole correction. Its k-mesh is 2×2 shifted for structures and 2×2 shifted for energies, which are extrapolated from a Gaussian smearing of 0.2 eV. Each energy had a search for lower electronic states. rev-vdW-DF2's also tested for a magnet, and the other methods have spin only where it found one. In a bond or a structure the slab's atoms are marked (s) and the layer's (l), and z is from the slab's highest atom under the layer alone. Atoms count as bonded within 1.22 times the sum of their covalent radii plus 0.1 Å, and hollows of different stacking aren't told apart. Wavenumbers are with the slab held still, so by the reduced mass the stretch of a bond to one of its atoms is too low, by up to about half where that atom is much the lighter. The layer is held still too, so the stretch of a heavy atom's bond to one of its light atoms can be several times too low. The layer's copies are spectators, and whatever the equation names is added to them. Every structure has that same count, which stay whole on the slab but are arranged anew, and its energy is taken against the layer alone, as its own search arranged it, which needn't be the lowest way. What is added can squeeze the spectators into the rest of a small cell, which can cost more than on a wide face at this coverage. Only a metal atom that is added, bare or in a complex, may bond to spectators, and not if one of its ligands is their like. Any other bond to one counts as another species, and so as another step. Whether such a layer would form, or last at a process's temperature, isn't tested here.", "the_layer_alone_in_rev-vdW-DF2": {"copies_by_their_bonds": {"N to 1 Si": 2}}, "known_errors": ["Against 9 binding energies of H, O and small molecules on Ru, Rh and Ir, derived from measurements, the mean absolute error was 0.33 eV (29% of the mean size) in rev-vdW-DF2, 0.49 (43%) in r²SCAN+rVV10, 0.33 (29%) in optB88-vdW and 0.29 (25%) in RPBE. In rev-vdW-DF2, all of them were too strong. RPBE's error is mostly that of NH₃ and two alkanes, which it binds too weakly or not at all. In rev-vdW-DF2, 7 differences between them of over 0.2 eV (0.61 on average) were 25% off, and 100% had the right sign. So rev-vdW-DF2 missed our pass mark (0.2 eV and 25%, with differences under 50% off and 85% right in sign). Trends between faces are barely tested. No measured case had a halogen, a precursor or a large ligand, or was on Mo or a compound.", "In all 26 whole reactions that were checked against tabulated enthalpies (of metal halides, carbonyls and RuO₄), all four methods put the way from the gaseous precursor to the film too far uphill, by a mean 1.6 to 1.9 eV a molecule (47% to 57% of the mean size). Their spread doesn't show this error, and how it's shared among the steps is unknown.", "That check is of clean faces. Among spectators only two values were checked, water's binding among O on Ru and CO's barrier to burning among O on Rh (with 0.44 of a layer, against the measured 0.5), and the mean absolute error was 0.18 eV (20% of the mean size) in rev-vdW-DF2, 0.33 (37%) in r²SCAN+rVV10, 0.18 (21%) in optB88-vdW and 0.27 (30%) in RPBE. These are too few for a pass.", "A lower arrangement may exist. A fragment that is no step's reactant has seldom had such a start.", "Of 161 random states and tops on covered faces, a search twice as long from another seed found one lower by over 0.1 eV for 29 (18%), by 1.12 eV at most, and only a higher one for 25. It found one for 1 of the 2 that had none.", "In 14 random cases with no spin in the narrower cells, VASP's r²SCAN+rVV10 gave the saddles' heights over their two ends within 0.008 eV of this program's on average (1.0% of their mean size), and 0.04 eV at worst."], "search": "The learned potential PET-MAD relaxed 72 starts, and then 32 changes to the lowest. Some were set aside, as it broke up (5 starts); it bonded to a spectator (4 starts). Another learned potential relaxed the lowest again. DFT relaxed 3 of the proposed structures.", "reaction": "Mo(solid) + 6 CH4(g) + 3 NH3(g) → Mo(N(CH3)2)3* + 7.5 H2(g)", "its_energy_eV": {"covered": {"rev-vdW-DF2": 2.92, "r²SCAN+rVV10": 3.38, "optB88-vdW": 2.66, "RPBE": 6.45, "range": "3.79 eV, 98% of their mean size (0.72 eV without RPBE)", "signs": "agree"}, "clean": {"rev-vdW-DF2": 3.01, "r²SCAN+rVV10": 3.41, "optB88-vdW": 2.77, "RPBE": 6.34}}, "rise_from_the_clean_face_eV": {"rev-vdW-DF2": -0.09, "r²SCAN+rVV10": -0.03, "optB88-vdW": -0.12, "RPBE": 0.1, "range": "0.22 eV, of values near zero (0.09 eV without RPBE)", "signs": "differ, but only by RPBE's"}, "in_rev-vdW-DF2": {"bonded": "Mo to 2 Mo and 5 Si; N to 1 Si (×3)", "bonded_on_the_clean_face": "Mo to 2 Mo and 5 Si; N to 1 Si (×3)", "bonds_to_the_slab_Å": {"Mo1–Si(s)": [2.44, 2.49, 2.49, 2.5, 2.57], "Mo1–Mo(s)": [3.19, 3.19], "N6–Si(s)": [1.82], "N15–Si(s)": [1.82], "N24–Si(s)": [1.93]}, "own_bonds_Å": {"Mo1–N6": 2.5, "C2–N6": 1.47, "N6–C7": 1.47, "Mo1–N15": 2.49, "C11–N15": 1.47, "N15–C16": 1.47, "Mo1–N24": 2.3, "C20–N24": 1.46, "N24–C25": 1.46}, "bader_charge_e": -1.59, "bader_charges_e": {"Mo1": 0.47, "C2": 0.32, "N6": -1.35, "C7": 0.31, "C11": 0.32, "N15": -1.35, "C16": 0.31, "C20": 0.32, "N24": -1.29, "C25": 0.32}, "work_function_eV": {"the_layer_alone": 4.12, "with_it": 3.51}, "to_the_nearest_spectators_Å": ["H8–H(l) 2.57", "H18–H(l) 2.58"], "structure_Å": "Mo1 0.00 0.00 0.59; C2 2.81 0.37 2.49; H3 2.78 1.31 1.93; H4 2.34 0.52 3.48; H5 3.87 0.09 2.64; N6 2.09 -0.69 1.76; C7 2.33 -1.98 2.44; H8 3.42 -2.14 2.56; H9 1.86 -1.98 3.44; H10 1.93 -2.81 1.85; C11 0.35 2.80 2.50; H12 0.06 3.86 2.65; H13 1.29 2.79 1.94; H14 0.50 2.34 3.49; N15 -0.70 2.08 1.76; C16 -1.99 2.31 2.44; H17 -2.00 1.84 3.44; H18 -2.17 3.39 2.56; H19 -2.81 1.90 1.84; C20 -2.56 -0.91 2.45; H21 -2.19 -0.50 3.41; H22 -3.05 -0.09 1.90; H23 -3.30 -1.70 2.66; N24 -1.43 -1.44 1.67; C25 -0.88 -2.56 2.44; H26 -1.66 -3.31 2.66; H27 -0.06 -3.04 1.89; H28 -0.48 -2.19 3.40; Si(s) -0.05 -0.05 -1.91; Mo(s) 0.71 -2.47 -1.30; Mo(s) -2.47 0.70 -1.30; Si(s) 1.58 1.58 -0.68; Si(s) -1.62 -1.63 -0.24; Si(s) 2.28 -0.77 -0.05; Si(s) -0.77 2.28 -0.05; H(l) 4.15 -4.50 3.29; H(l) -4.52 4.15 3.30"}, "run_times": ["a search for a fragment's layers with the learned potential PET-MAD (229 atoms): 10,271 s on 16 vCPUs (AMD EPYC).", "anneals by molecular dynamics, and relaxations with a learned potential, and not DFT (130 atoms): 50 s on one shared H100.", "relaxations with a learned potential, and not DFT, 2 runs (130 to 158 atoms): 1 to 3 s each on one shared H100.", "rev-vdW-DF2 relaxation of a slab in our DFT code, 7 runs (130 to 158 atoms): 186 to 1,088 s each on 16 vCPUs (AMD EPYC, Intel Xeon).", "rev-vdW-DF2 single point on a slab in our DFT code, with a search for lower electronic states, 4 runs (130 to 158 atoms): 36 to 297 s each on 16 vCPUs (AMD EPYC).", "a search for a fragment's poses with the learned potential PET-MAD (140 atoms): 1,574 s on 16 vCPUs (AMD EPYC).", "a search for a fragment's poses among spectators with the learned potential PET-MAD (158 atoms): 1,343 s on 16 vCPUs (Intel Xeon).", "r²SCAN+rVV10 single point on a slab in our DFT code, with a search for lower electronic states, 2 runs (130 to 158 atoms): 304 to 329 s each on 16 vCPUs (Intel Xeon).", "optB88-vdW single point on a slab in our DFT code, with a search for lower electronic states, 2 runs (130 to 158 atoms): 43 to 75 s each on 16 vCPUs (AMD EPYC, Intel Xeon).", "RPBE single point on a slab in our DFT code, with a search for lower electronic states, 2 runs (130 to 158 atoms): 25 to 30 s each on 16 vCPUs (AMD EPYC).", "rev-vdW-DF2 force constants of an adsorbate by finite differences in our DFT code, 5 runs (158 atoms): 588 to 820 s each on 16 vCPUs (AMD EPYC)."]}